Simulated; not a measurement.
{"material": "amorphous Sn₆₄In₃₆ oxide", "nominal_atomic_percent": {"In": 12.77, "O": 64.54, "Sn": 22.7}, "how_its_cells_were_made": "The learned potential PET-MAD-S 1.6 cooled 6 melts of about 100 atoms (starting temperature 3400 to 3800 K) at 74 to 250 K/ps, with its pressure corrected to DFT's, to 45% of their starting temperature, and then to 300 K in a few ps. VASP, in r²SCAN+rVV10 without spin, then relaxed each glass's atoms and volume at 0 K. Springs kept the hot anions from pairing. So fast a quench leaves more disorder than a real glass has, and the composition may really crystallise or unmix.", "cell": "Number 3 of 6. One cell's values scatter about the glass's.", "atoms_in_the_cell": {"In": 14, "O": 67, "Sn": 23}, "structure": {"method": "A learned potential's quench, last relaxed in r²SCAN+rVV10 by our DFT code.", "cubic_cell_side_angstrom": 11.079, "positions_angstrom": {"In": [[0.28, 10.06, 4.6], [0.88, 10.67, 9.94], [0.02, 4.37, 6.83], [6.04, 3.13, 11.06], [3.53, 8.93, 10.33], [3.68, 0.51, 1.0], [6.37, 4.58, 7.03], [10.67, 7.84, 11.02], [7.18, 4.38, 2.67], [5.01, 6.46, 4.1], [3.32, 5.27, 10.09], [7.07, 7.94, 9.49], [1.27, 2.59, 3.36], [0.8, 1.03, 7.08]], "O": [[5.5, 8.51, 10.78], [1.59, 8.73, 3.78], [2.83, 6.41, 3.66], [8.01, 2.0, 4.0], [6.87, 6.69, 2.55], [0.3, 6.39, 8.31], [5.0, 4.93, 0.17], [4.65, 7.86, 2.52], [2.77, 3.51, 4.46], [7.14, 1.6, 10.06], [3.12, 6.72, 8.6], [5.13, 10.36, 5.96], [9.84, 9.73, 3.04], [0.17, 8.15, 6.21], [7.97, 9.18, 0.64], [5.6, 7.82, 5.56], [1.69, 5.49, 6.21], [3.91, 3.85, 8.36], [0.64, 3.95, 1.92], [2.99, 11.07, 10.14], [9.38, 5.69, 6.63], [9.13, 4.79, 3.16], [10.66, 9.95, 0.27], [1.96, 3.7, 10.23], [8.36, 7.91, 4.48], [1.39, 8.47, 9.97], [10.22, 0.15, 6.05], [4.5, 5.59, 6.17], [5.74, 0.04, 1.22], [10.25, 9.19, 8.51], [10.96, 0.96, 3.5], [7.47, 4.25, 8.93], [1.12, 1.46, 9.07], [5.38, 1.12, 4.22], [10.45, 5.3, 0.18], [5.13, 4.67, 3.11], [3.94, 1.04, 7.54], [0.97, 7.06, 1.44], [9.09, 7.01, 9.49], [9.47, 7.19, 1.59], [3.08, 1.82, 2.49], [7.15, 6.46, 10.95], [2.8, 9.65, 1.22], [1.63, 2.98, 7.13], [0.25, 1.46, 0.66], [10.85, 6.32, 4.15], [7.86, 3.93, 0.72], [4.93, 3.09, 5.76], [4.28, 9.1, 8.25], [1.61, 10.05, 7.9], [9.52, 0.77, 8.81], [6.92, 2.42, 7.24], [7.34, 10.0, 9.15], [9.63, 2.77, 6.95], [6.04, 2.55, 2.14], [9.85, 3.51, 9.66], [6.19, 6.56, 8.11], [7.11, 5.08, 5.08], [1.96, 0.09, 5.54], [2.83, 8.13, 6.33], [3.42, 6.98, 0.36], [8.12, 8.54, 7.03], [4.27, 2.14, 10.75], [7.56, 11.04, 6.25], [8.35, 0.74, 1.41], [10.98, 3.29, 4.85], [7.05, 9.92, 3.5]], "Sn": [[1.49, 7.07, 4.97], [9.59, 1.9, 5.08], [8.85, 6.0, 4.74], [3.17, 4.06, 6.39], [8.58, 5.17, 10.4], [9.78, 7.42, 7.61], [8.21, 8.44, 2.48], [3.07, 2.1, 9.16], [2.65, 7.89, 2.17], [8.81, 10.37, 7.75], [6.84, 0.78, 2.84], [3.32, 10.26, 6.81], [5.48, 6.83, 0.93], [0.21, 3.36, 11.06], [4.56, 7.32, 7.28], [6.92, 9.26, 5.42], [4.46, 2.85, 3.59], [5.67, 1.23, 6.28], [8.43, 2.44, 8.64], [7.23, 10.86, 10.96], [10.23, 0.14, 1.73], [10.75, 5.71, 2.2], [1.53, 7.94, 8.02]]}}, "density": {"method": "The volume that VASP's r²SCAN+rVV10 gave after the learned potential's quench.", "known_error": "It was 4% from the measured density (root mean square) in 45 oxide glasses and dense films.", "g_per_cm3": 6.61}, "thermal_conductivity": {"method": "Calculated by the harmonic theory of Allen and Feldman, in r²SCAN+rVV10 without spin, by our plane-wave PAW DFT code. That relaxed the cell's atoms again at its volume, to 0.003 eV/Å, and found its force constants by perturbation theory, at 500 eV and Γ. They were interpolated to 4×4×4 wavevectors, with the long-ranged forces of the Born charges. A mode's diffusivity sums its couplings to the others by the heat flux, and we gave that sum's delta function a Gaussian's standard deviation of 1 meV, which is four spacings of the lower half of the modes. The modes have Bose–Einstein statistics, and the structure is frozen at every temperature. Anharmonicity, the long free paths of sound waves, any electrons' heat and a film's interfaces are left out.", "known_error": "It usually reads low, and it failed its check on films. For about 55 bulk oxide glasses at room temperature, it gave a median 0.8 of the measured value, and 0.65 to 1.1 for eight in ten. About a quarter of those were measured as diffusivities, which we multiplied by our own heat capacities. For 19 oxide and nitride films the median was 0.8 too, but that range was 0.5 to 1.6, and it predicted the changes between one laboratory's films no better than assuming none. In–Zn and In–Ga–Zn oxides read 0.45 to 0.75, and no oxide of Hf or Zr could be checked. Other temperatures are nearly unchecked, and the cold values can be much lower still, as Si₃N₄'s was at 100 K.", "at_300_k_w_per_m_k": 0.804, "along_x_y_and_z_at_300_k_w_per_m_k": [0.794, 0.83, 0.788], "by_temperature_w_per_m_k": {"100 K": 0.44, "150 K": 0.582, "200 K": 0.683, "250 K": 0.754, "300 K": 0.804, "400 K": 0.865, "500 K": 0.898, "600 K": 0.918}}, "dielectric_response": {"method": "Perturbation theory in r²SCAN+rVV10 by our DFT code, on a shifted 2×2×2 mesh, with the ions' part from the harmonic modes at Γ. One soft mode can dominate that part in a cell.", "known_error": "These weren't themselves checked against measurements. In 356 oxide cells both constants were a median 2% above those of a method in VASP, whose static constant erred by about 25% against measured oxides. That one was 1.6 to 1.8 times too high for five of nine films with much La or Zr, and only 0.4 to 0.6 of the four highest measured constants, those of Nb₂O₅, SrTa₂O₆, LaLuO₃ and a bismuth borate.", "electronic_dielectric_constant": 4.3, "static_dielectric_constant": 14.8, "mean_born_charges_e": {"In": 3.39, "O": -2.1, "Sn": 4.05}}, "notes_on_the_results": {"remarks": ["2 of the 6 melts showed Bragg peaks at first, and ended amorphous only when cooled again, faster."]}, "run_times": ["r²SCAN+rVV10 relaxation, perturbation theory with a field and Allen–Feldman sums in our DFT code (104 atoms): 705 s on 16 vCPUs (AMD EPYC)."]}